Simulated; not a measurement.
{"series": "Capture at the levels of Ca_Al–La_Al in α-Al₂O₃", "what_changes": "the charge", "about": "These values are gathered from the members' own records, and the series may have further members that aren't given here. A pair of members is compared in the methods that have both. The methods disagree on it if two put it in opposite orders, each by more than any stated margin, and it's otherwise too close to tell if one is within that margin. Signs are counted likewise. A percentage is null where the mean size is within the margin. Agreement between methods doesn't show that they're right.", "quantities": [{"quantity": "the level above the valence band, in eV", "methods_and_checks": ["DFT, in supercells of 120 to 224 sites, with the screened hybrid HSE06, r²SCAN with 1/ε∞ of exact exchange (DD-r²SCAN), the middle-range hybrid HISS and plain r²SCAN. Each has its own band edges and its own curves, along the line between the two charges' minima. A small v is a vacancy. HSE06's levels passed their lab check, missing 55 measured ones, mostly in Si, Ge and GaN, by 0.13 eV on average (10% of the gap), while HISS's and r²SCAN's failed it. HSE06's differences within a host missed by 0.14 eV, nearly their own mean size, its only three in oxides were about 0.4 eV too shallow, and no gate oxide or silicon nitride was checked."], "members": [{"member": "(+2/+1)", "note": "Its own record has further notes. It's outside the gap in r²SCAN. The search for starts, in HSE06 or r²SCAN, met a state well under its own lowest Ca_Al–La_Al(+2), at this charge or another, in which the host had rearranged further or another defect had formed. That state wasn't taken as a start. The search for starts, in HSE06 or r²SCAN, met a state well under its own lowest Ca_Al–La_Al(+1), at this charge or another, in which the host had rearranged further or another defect had formed. That state wasn't taken as a start.", "HSE06": 0.4, "DD-r²SCAN": 1.35, "HISS": 0.82, "r²SCAN": -0.17}, {"member": "(+1/0)", "note": "Its own record has further notes. The search for starts, in HSE06 or r²SCAN, met a state well under its own lowest Ca_Al–La_Al(+1), at this charge or another, in which the host had rearranged further or another defect had formed. That state wasn't taken as a start.", "HSE06": 0.73, "DD-r²SCAN": 1.72, "HISS": 1.18, "r²SCAN": 0.15}, {"member": "(0/-1)", "HSE06": 1.53, "DD-r²SCAN": 2.46, "HISS": 1.92, "r²SCAN": 0.98}], "agreement": {"margin": 0.03, "all methods": {"on_each_member's_sign": {"agree": 2}, "on_each_pair's_order": {"agree": 3, "disagree": 0}}, "DD-r²SCAN against HSE06": {"on_each_member's_sign": {"agree": 3, "disagree": 0}, "on_each_pair's_order": {"agree": 3, "disagree": 0}, "mean_difference": 0.957, "mean_absolute_difference_as_percent_of_the_mean_size": 107.9, "mean_absolute_difference_in_changes_between_members_as_percent_of_their_mean_size": 5.3}, "HISS against HSE06": {"on_each_member's_sign": {"agree": 3, "disagree": 0}, "on_each_pair's_order": {"agree": 3, "disagree": 0}, "mean_difference": 0.42, "mean_absolute_difference_as_percent_of_the_mean_size": 47.4, "mean_absolute_difference_in_changes_between_members_as_percent_of_their_mean_size": 5.3}, "r²SCAN against HSE06": {"on_each_member's_sign": {"agree": 2}, "on_each_pair's_order": {"agree": 3, "disagree": 0}, "mean_difference": -0.567, "mean_absolute_difference_as_percent_of_the_mean_size": 63.9, "mean_absolute_difference_in_changes_between_members_as_percent_of_their_mean_size": 2.7}}}, {"quantity": "the mean of the two charges' relaxation energies, in eV", "methods_and_checks": ["DFT, in supercells of 120 to 224 sites, with the screened hybrid HSE06, r²SCAN with 1/ε∞ of exact exchange (DD-r²SCAN), the middle-range hybrid HISS and plain r²SCAN. Each has its own band edges and its own curves, along the line between the two charges' minima. A small v is a vacancy. These missed their lab check: 20 in HSE06, mostly in GaN, were too large by 0.17 eV on average (53% of their mean), as an offset and not a factor, though changes within a host were good to 28%."], "members": [{"member": "(+2/+1)", "note": "Its own record has further notes."}, {"member": "(+1/0)", "note": "Its own record has further notes.", "HSE06": 1.27, "DD-r²SCAN": 1.68, "HISS": 1.65, "r²SCAN": 0.55}, {"member": "(0/-1)", "HSE06": 1.28, "DD-r²SCAN": 1.54, "HISS": 1.54, "r²SCAN": 0.86}], "agreement": {"margin": 0.03, "all methods": {"on_each_member's_sign": {"agree": 2, "disagree": 0}, "on_each_pair's_order": {"agree": 0}}, "DD-r²SCAN against HSE06": {"on_each_member's_sign": {"agree": 2, "disagree": 0}, "on_each_pair's_order": {"agree": 0, "disagree": 0}, "mean_difference": 0.335, "mean_absolute_difference_as_percent_of_the_mean_size": 26.3, "mean_absolute_difference_in_changes_between_members_as_percent_of_their_mean_size": null}, "HISS against HSE06": {"on_each_member's_sign": {"agree": 2, "disagree": 0}, "on_each_pair's_order": {"agree": 0, "disagree": 0}, "mean_difference": 0.32, "mean_absolute_difference_as_percent_of_the_mean_size": 25.1, "mean_absolute_difference_in_changes_between_members_as_percent_of_their_mean_size": null}, "r²SCAN against HSE06": {"on_each_member's_sign": {"agree": 2, "disagree": 0}, "on_each_pair's_order": {"agree": 0, "disagree": 0}, "mean_difference": -0.57, "mean_absolute_difference_as_percent_of_the_mean_size": 44.7, "mean_absolute_difference_in_changes_between_members_as_percent_of_their_mean_size": null}}}, {"quantity": "the classical barrier to capturing a hole, in eV, where the level is in the gap and the curves give one under 2.5", "methods_and_checks": ["DFT, in supercells of 120 to 224 sites, with the screened hybrid HSE06, r²SCAN with 1/ε∞ of exact exchange (DD-r²SCAN), the middle-range hybrid HISS and plain r²SCAN. Each has its own band edges and its own curves, along the line between the two charges' minima. A small v is a vacancy. These missed their lab check: half of 16 in HSE06 were 0.12 to 2.3 eV where the measured activation energy is under 0.09, so a high one doesn't show that the real capture is slow."], "members": [{"member": "(+2/+1)", "note": "Its own record has further notes."}, {"member": "(+1/0)", "note": "Its own record has further notes. HSE06's, DD-r²SCAN's and HISS's rest on an extended curve.", "HSE06": 0.07, "DD-r²SCAN": 0.01, "HISS": 0.02, "r²SCAN": 0.07}, {"member": "(0/-1)", "note": "r²SCAN's rests on an extended curve.", "r²SCAN": 0.03}]}]}